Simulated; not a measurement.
{"formula": "NbNi4As2", "space_group": "P4_2/mnm", "property": "orbital make-up of the electronic states", "method": {"name": "r²SCAN, with Löwdin's projections of the states", "program": "our DFT code", "known_error": "In our tests on 61 crystals, our DFT code and VASP agreed within 0.05 eV on a centre and 1 point on a share nine times in ten, but another choice of orbitals often changes a share by 10 to 60% of itself, and typically moves a centre by 0.1 eV, or by 0.3 for an early metal's d and 0.7 for a metal's p."}, "notes": ["Our DFT code projects the states on free atoms' orbitals, made orthogonal by Löwdin's method, and our own script averages over energy, so counts and shares are approximate.", "A shell's centre is the mean energy of the middle 80% of its filled states, over all its element's atoms, and its marks are the means around their 10% and 90% points. Its count includes its share of the bonds, so a formally empty shell has one too.", "Energies are from the Fermi level, and states are counted down to −12 eV, or −17 for Nb 4d, As 4s and As 4p. A shell may have gaps between its marks, so its centre is a mean and needn't be a level. Weight in a distant band can pull a mark far out, and the centre too.", "Densities of states are of both spins, and are converged to about 5%, except beside narrow peaks and in dips. Those at the Fermi level are averaged over about 0.1 eV, so beside a steep edge they take in its tail.", "The rest of the states lies in shells that aren't named, such as most elements' outer s, or in no orbital, as between the atoms. Most metals' empty p shells aren't projected on, so their neighbours' counts and shares take in part of that weight."], "values": {"filled_shells": {"Nb 4d": {"electrons_per_atom": 4.5, "centre_eV": -2.62, "lower_mark_eV": -7.2, "upper_mark_eV": -0.3}, "Ni 3d": {"electrons_per_atom": 8.9, "centre_eV": -2.11, "lower_mark_eV": -4.1, "upper_mark_eV": -0.7}, "As 4s": {"electrons_per_atom": 1.5, "centre_eV": -13.03, "lower_mark_eV": -13.8, "upper_mark_eV": -9.0}, "As 4p": {"electrons_per_atom": 3.8, "centre_eV": -5.48, "lower_mark_eV": -7.3, "upper_mark_eV": -2.5}}, "states_at_the_fermi_level_per_eV_per_atom": 0.74, "mean_states_per_eV_per_atom_in_ranges_from_the_fermi_level": {"−1.5 to 0 eV": 1.36, "−0.3 to 0 eV": 0.94, "0 to 0.3 eV": 0.48, "0 to 1.5 eV": 0.45}, "shares_at_the_fermi_level_percent": {"Ni 3d": 63, "Nb 4d": 25, "As 4p": 7, "As 4s": 2, "the rest": 4}, "states_at_the_fermi_level_per_eV_per_atom_of_its_element": {"Nb 4d": 1.31, "Ni 3d": 0.82, "As 4s": 0.04, "As 4p": 0.17}}, "structure": {"cell": {"a": 6.95, "c": 3.678}, "sites": [["Nb", "2a", 0, 0, 0], ["Ni", "8i", 0.1598, 0.5879, 0], ["As", "4f", 0.2826, 0.2826, 0]], "relaxed_in": "r²SCAN", "starting_structure": "a calculated one, made by putting other elements into a structure from the Materials Project or the Crystallography Open Database and relaxing it with the learned potential PET-OMat"}, "ground_state": {"method": "r²SCAN", "program": "our DFT code", "energy_above_hull_meV_per_atom": 24, "magnetic_order": "none"}, "notes_on_the_results": {"notes": ["Within 1.5 eV of the Fermi level the density of states, per eV and atom and averaged over about 0.1 eV, is highest (2.10) at −1.05 eV. Within 1.5 eV of the Fermi level it is lowest (0.22) at +1.00 eV."]}, "run_times": {"this_property": ["Our DFT code, r²SCAN single point with density of states (14 atoms, 250 k-points, 1,800-point k-mesh for the density of states): 34 s on 16 vCPUs (AMD EPYC)."]}}